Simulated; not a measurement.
{"formula": "Sr2YCu2NbO8", "space_group": "P4/mmm", "property": "Bader charges", "method": {"name": "r²SCAN, with Bader's analysis of the density", "program": "our DFT code", "known_error": "In our tests on over 100 crystals, our DFT code's and VASP's mean charges of an element differed by 0.01 e in the median, and by about 0.3 e at most, in perchlorates, where our DFT code's match a calculation with all the electrons."}, "notes": ["A Bader charge is not an oxidation state: in a salt it's usually smaller, and in an alloy it also counts how the atoms share the space.", "Our own script averages the atoms' charges, and gives any maximum of the density on a bond between two like atoms of a non-metal or metalloid to those atoms.", "The remaining notes are on the crystal's structure and ground state.", "r²SCAN can choose the wrong magnetic order, or give one to a crystal that really has none."], "caution": "The crystal's structure or ground state is in some doubt; see the notes after the results.", "structure": {"cell": {"a": 3.891, "c": 11.519}, "sites": [["Sr", "2g", 0, 0, 0.299], ["Y", "1a", 0, 0, 0], ["Cu", "2h", 0.5, 0.5, 0.1369], ["Nb", "1d", 0.5, 0.5, 0.5], ["O", "2e", 0, 0.5, 0.5], ["O", "2h", 0.5, 0.5, 0.3296], ["O", "4i", 0, 0.5, 0.1248]], "relaxed_in": "r²SCAN", "starting_structure": "a calculated one from the Open Quantum Materials Database"}, "values": {"mean_charges_e": {"Sr": 1.64, "Y": 2.23, "Cu": 1.09, "Nb": 2.88, "O": -1.32}, "mean_basin_volumes_Å3": {"Sr": 16.6, "Y": 12.0, "Cu": 9.5, "Nb": 8.4, "O": 12.7}}, "ground_state": {"method": "r²SCAN", "program": "our DFT code", "energy_above_hull_meV_per_atom": 43, "magnetic_order": "antiferromagnetic"}, "notes_on_the_results": {"notes": ["The remaining notes are on the crystal's structure and ground state.", "Without a U, the gap in r²SCAN of a compound with moments on an open d shell can be several times too narrow."]}, "run_times": {"this_property": ["Our DFT code, r²SCAN single point with Bader charges (28 atoms, 128 k-points, spin-polarised): 59 s on 16 vCPUs (AMD EPYC)."]}}